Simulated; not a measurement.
{"formula": "CeIr2Ge2", "space_group": "P4/nmm", "property": "plasma frequency and Fermi velocity", "method": {"name": "r²SCAN", "program": "The DFT code and BoltzTraP2 26.3.1", "known_error": "In our tests on 28 metals, its plasma frequencies missed the measured ones by 13% in the median and were mostly too high, most of all in the magnets Fe and FeSn, at 1.7 and 2.6 times the measured."}, "notes": ["BoltzTraP2 interpolated the bands from 720 irreducible k-points. The sums over the Fermi surface are at 300 K, without spin–orbit coupling. The plasma frequency is Drude's, unscreened. All electrons are taken to have one mean free path λ, which isn't calculated. Correlations that make electrons heavier are left out.", "These are the figures of the magnetic order that is given, and can change much with that order.", "Where Ce's 4f states lie at the Fermi level, their correlation can make the real velocity and plasma frequency far lower.", "The remaining notes are on the crystal's structure and ground state.", "r²SCAN leaves the 4f electron of trivalent Ce at the Fermi level, which can make an insulator a metal. A partly filled 4f shell has several states in r²SCAN, and a calculation can end in one that is up to 0.1 eV per atom above the lowest.", "r²SCAN can give a metal moments that are too large, or that the real one lacks, and can choose the wrong order."], "caution": "The crystal's structure or ground state is in some doubt; see the notes after the results.", "values": {"plasma_frequency_eV": 3.36, "rms_fermi_velocity_1e5_m_per_s": 3.32, "resistivity_times_mean_free_path_1e-16_ohm_m2": 17.5, "lowest_plasma_frequency_eV": 1.83, "highest_plasma_frequency_eV": 3.9, "resistivity_times_mean_free_path_along_best_axis_1e-16_ohm_m2": 13.2, "resistivity_times_mean_free_path_along_worst_axis_1e-16_ohm_m2": 50.3, "spin_polarisation_of_current_percent": -22}, "structure": {"origin_choice": 2, "cell": {"a": 4.255, "c": 10.076}, "sites": [["Ce", "2c", 0.25, 0.25, 0.2556], ["Ir", "2a", 0.75, 0.25, 0], ["Ir", "2c", 0.25, 0.25, 0.6278], ["Ge", "2b", 0.75, 0.25, 0.5], ["Ge", "2c", 0.25, 0.25, 0.8693]], "relaxed_in": "r²SCAN", "starting_structure": "a measured one from the Crystallography Open Database"}, "ground_state": {"method": "r²SCAN", "program": "dft", "energy_above_hull_meV_per_atom": 0, "magnetic_order": "ferromagnetic", "kind_of_order_is_decided_in_this_method": false}, "notes_on_the_results": {"notes": ["The plasma frequency is 3.90 eV in the ab plane and 1.83 along c, with a root mean square of 3.36.", "The resistivity times λ is 13.2 × 10⁻¹⁶ Ω m² in the ab plane and 50.3 along c, with a harmonic mean of 17.5.", "The mean plasma frequency is 2.09 eV for the majority spin and 2.62 eV for the minority spin, which add in squares. In these sums the two spins have 0.50 and 0.22 states per eV and atom, with root-mean-square velocities of 2.48 and 4.71 × 10⁵ m/s. With one relaxation time, the current's spin polarisation is 22%, in favour of the minority spin.", "The remaining notes are on the crystal's structure and ground state.", "Learned potentials relaxed some other structures of this formula and put them higher, and DFT didn't calculate them, so one may still be lower.", "The magnetic order is undecided, since the lowest states are too close to rank with confidence."]}, "run_times": {"this_property": ["r²SCAN single point with band energies, 5 runs (10 atoms, 512 k-points, spin-polarised): from 2.1 min (bands at 288 k-points) to 4.5 min (bands at 50 k-points) on 4 vCPUs, summing to 17 min.", "r²SCAN single point with band energies (10 atoms, 512 k-points, bands at 320 k-points, spin-polarised): 12 s on one H100 GPU.", "r²SCAN single point with band energies, 2 runs (10 atoms, 512 k-points, bands at 320 k-points, spin-polarised): 36 to 86 s each on 16 vCPUs.", "BoltzTraP2, band interpolation and Boltzmann transport, 4 runs (10 atoms): from 9 s (16 bands, 288 irreducible k-points) to 13 s (16 bands, 720 irreducible k-points) on 4 vCPUs (Intel Xeon), summing to 44 s.", "Together these used 1.7 vCPU-hours and 12 s of an H100."]}}